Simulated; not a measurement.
{"formula": "SrCu4Sn", "space_group": "F-43m", "property": "electric field gradients and quadrupole couplings", "method": {"name": "r²SCAN", "program": "dft", "known_error": "In our tests on 74 crystals, 83 quadrupole couplings of various elements lay typically 10% from the measured ones, and within 25% four times in five, though small ones can be far off."}, "notes": ["The gradients are for atoms at rest. Vzz is the tensor's principal value of largest size. A coupling is the size of eQVzz/h, for the isotope's tabulated quadrupole moment Q (Stone, IAEA, INDC(NDS)-0833, 2021).", "Spin–orbit coupling is left out, which can move the gradients at and beside Sn. In our tests it moved some heavy elements' by next to nothing, and Bi's in Bi₂Se₃ by over half.", "The remaining notes are on the crystal's structure and ground state.", "In an intermetallic compound, boride, carbide or silicide of a transition metal, the gap in r²SCAN can be too wide as well as too narrow."], "structure": {"cell": {"a": 7.355}, "sites": [["Sr", "4a", 0, 0, 0], ["Cu", "16e", 0.6244, 0.6244, 0.6244], ["Sn", "4c", 0.25, 0.25, 0.25]], "relaxed_in": "r²SCAN", "starting_structure": "a calculated one from the Alexandria database"}, "values": {"sites": {"Sr": {"Vzz_1e21_V_per_m2": 0.0}, "Cu": {"Vzz_1e21_V_per_m2": -5.11, "asymmetry": 0.0, "Vzz_axis": "along ⟨111⟩", "isotope": "63Cu", "quadrupole_coupling_size_MHz": 27.2, "highest_NQR_line_MHz": 13.6}, "Sn": {"Vzz_1e21_V_per_m2": 0.0}}}, "ground_state": {"method": "r²SCAN", "program": "dft", "energy_above_hull_meV_per_atom": 172, "magnetic_order": "none"}, "notes_on_the_results": {"notes": ["Among the atoms of Cu, Vzz lies along 4 different directions.", "By Löwdin's projections, Cu's d orbitals hold 9.78 electrons, and dxy + dx²−y² − (dxz + dyz)/2 − dz² is +0.01, with z along the axis of Vzz. These counts move charge from anions to cations, so they compare only between sites with like neighbours, and to about 0.03 electron. A positive imbalance makes Vzz more positive, but uneven p orbitals, which aren't counted, often outweigh it."]}, "run_times": {"this_property": ["r²SCAN single point with electric field gradients (6 atoms, 7×7×7 k-mesh): 8 s on 4 vCPUs (Intel Xeon).", "r²SCAN single point (6 atoms, 7×7×7 k-mesh): 6 s on 4 vCPUs (Intel Xeon).", "Together these used 56 vCPU-seconds."]}}